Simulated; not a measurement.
{"formula": "NaTcO4", "space_group": "I4_1/a", "property": "orbital make-up of the electronic states", "method": {"name": "r²SCAN, with Löwdin's projections of the states", "program": "our DFT code", "known_error": "In our tests on 61 crystals, our DFT code and VASP agreed within 0.05 eV on a centre and 1 point on a share nine times in ten, but another choice of orbitals often changes a share by 10 to 60% of itself, and typically moves a centre by 0.1 eV, or by 0.3 for an early metal's d and 0.7 for a metal's p."}, "notes": ["Our DFT code projects the states on free atoms' orbitals, made orthogonal by Löwdin's method, and our own script averages over energy, so counts and shares are approximate.", "A shell's centre is the mean energy of the middle 80% of its filled states, over all its element's atoms, and its marks are the means around their 10% and 90% points. Its count includes its share of the bonds, so a formally empty shell has one too.", "What a shell has below the lowest energy that is counted, as in the 2s bands of N, O and F, is left out, so its count can be short.", "Energies are from the valence-band top, and states are counted down to −12 eV. A shell may have gaps between its marks, so its centre is a mean and needn't be a level. Weight in a distant band can pull a mark far out, and the centre too.", "The shares of the highest filled and the lowest empty state are means over any states that are degenerate with them. Those within 0.3 eV can differ, since a flatter band nearby can outweigh that state.", "The rest of the states lies in shells that aren't named, such as most elements' outer s, or in no orbital, as between the atoms. Most metals' empty p shells aren't projected on, so their neighbours' counts and shares take in part of that weight.", "The remaining notes are on the crystal's structure and ground state.", "The gap in r²SCAN is typically 20 to 30% too narrow, by our tests."], "caution": "The crystal's structure or ground state is in some doubt; see the notes after the results.", "structure": {"origin_choice": 2, "cell": {"a": 5.305, "c": 11.659}, "sites": [["Na", "4a", 0, 0.25, 0.125], ["Tc", "4b", 0, 0.25, 0.625], ["O", "16f", 0.133, 0.0177, 0.7078]], "relaxed_in": "r²SCAN", "starting_structure": "a calculated one from the Open Quantum Materials Database"}, "values": {"filled_shells": {"Tc 4d": {"electrons_per_atom": 4.2, "centre_eV": -4.31, "lower_mark_eV": -5.0, "upper_mark_eV": -3.7}, "O 2p": {"electrons_per_atom": 4.7, "centre_eV": -1.93, "lower_mark_eV": -4.6, "upper_mark_eV": -0.3}}, "shares_within_0.3_eV_of_the_valence_band_top_percent": {"O 2p": 98, "the rest": 1}, "shares_within_0.3_eV_of_the_conduction_band_bottom_percent": {"Tc 4d": 50, "O 2p": 44, "the rest": 7}, "shares_of_the_highest_filled_state_percent": {"O 2p": 99, "the rest": 1}, "shares_of_the_lowest_empty_state_percent": {"Tc 4d": 51, "O 2p": 40, "the rest": 10}}, "ground_state": {"method": "r²SCAN", "program": "our DFT code", "energy_above_hull_meV_per_atom": 0, "magnetic_order": "none"}, "notes_on_the_results": {"notes": ["The remaining notes are on the crystal's structure and ground state.", "Learned potentials relaxed some other structures of this formula and put them higher, and DFT didn't calculate them, so one may still be lower."]}, "run_times": {"this_property": ["Our DFT code, r²SCAN single point with density of states (12 atoms, 5×5×5 k-mesh, 12×12×12 k-mesh for the density of states): 12 s on 16 vCPUs (AMD EPYC)."]}}